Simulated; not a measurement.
{"formula": "Au6Zn", "space_group": "R-3m", "property": "orbital make-up of the electronic states", "method": {"name": "r²SCAN, with Löwdin's projections of the states", "program": "our DFT code", "known_error": "In our tests on 61 crystals, our DFT code and VASP agreed within 0.05 eV on a centre and 1 point on a share nine times in ten, but another choice of orbitals often changes a share by 10 to 60% of itself, and typically moves a centre by 0.1 eV, or by 0.3 for an early metal's d and 0.7 for a metal's p."}, "notes": ["Our DFT code projects the states on free atoms' orbitals, made orthogonal by Löwdin's method, and our own script averages over energy, so counts and shares are approximate.", "A shell's centre is the mean energy of the middle 80% of its filled states, over all its element's atoms, and its marks are the means around their 10% and 90% points. Its count includes its share of the bonds, so a formally empty shell has one too.", "In our tests against measurement (in arXiv:1505.05245 and arXiv:2007.11150), r²SCAN put the d states of Zn and Cd 1.6 to 3.2 eV too high.", "Energies are from the Fermi level, and states are counted down to −12 eV, or −17 for Zn 3d. A shell may have gaps between its marks, so its centre is a mean and needn't be a level. Weight in a distant band can pull a mark far out, and the centre too.", "Densities of states are of both spins, and are converged to about 5%, except beside narrow peaks and in dips. Those at the Fermi level are averaged over about 0.1 eV, so beside a steep edge they take in its tail.", "These states are calculated without spin–orbit coupling, which would split Au 5d."], "caution": "Some of these results are doubtful; see the notes after them.", "structure": {"cell": {"a": 4.596, "c": 19.675}, "sites": [["Au", "6c", 0, 0, 0.1394], ["Au", "6c", 0, 0, 0.2885], ["Au", "6c", 0, 0, 0.4289], ["Zn", "3a", 0, 0, 0]], "relaxed_in": "r²SCAN", "starting_structure": "a calculated one from the Alexandria database"}, "values": {"filled_shells": {"Au 5d": {"electrons_per_atom": 9.8, "centre_eV": -4.48, "lower_mark_eV": -6.5, "upper_mark_eV": -2.7}, "Zn 3d": {"electrons_per_atom": 10.0, "centre_eV": -7.76, "lower_mark_eV": -7.9, "upper_mark_eV": -6.8}}, "states_at_the_fermi_level_per_eV_per_atom": 0.28, "mean_states_per_eV_per_atom_in_ranges_from_the_fermi_level": {"−1.5 to 0 eV": 0.28, "−0.3 to 0 eV": 0.27, "0 to 0.3 eV": 0.27, "0 to 1.5 eV": 0.26}, "shares_at_the_fermi_level_percent": {"Au 5d": 26, "the rest": 74}, "states_at_the_fermi_level_per_eV_per_atom_of_its_element": {"Au 5d": 0.083, "Zn 3d": 0.005}}, "ground_state": {"method": "r²SCAN", "program": "our DFT code", "energy_above_hull_meV_per_atom": 43, "magnetic_order": "none"}, "notes_on_the_results": {"notes": ["Within 1.5 eV of the Fermi level the density of states, per eV and atom and averaged over about 0.1 eV, is highest (0.29) at −0.70 eV. Within 1.5 eV of the Fermi level it is lowest (0.21) at the lower end of that range.", "The rest of the states lies in shells that aren't named, such as most elements' outer s, or in no orbital, as between the atoms. At the Fermi level it is so large that the named shells are a poor description. Most metals' empty p shells aren't projected on, so their neighbours' counts and shares take in part of that weight."]}, "run_times": {"this_property": ["Our DFT code, r²SCAN single point with density of states (7 atoms, 9×9×9 k-mesh, 17×17×17 k-mesh for the density of states): 22 s on 16 vCPUs (AMD EPYC)."]}}